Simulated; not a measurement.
{"formula": "K2Pd(CN)4", "space_group": "P2_1/c", "property": "orbital make-up of the electronic states", "method": {"name": "r²SCAN, with Löwdin's projections of the states", "program": "our DFT code", "known_error": "In our tests on 61 crystals, our DFT code and VASP agreed within 0.05 eV on a centre and 1 point on a share nine times in ten, but another choice of orbitals often changes a share by 10 to 60% of itself, and typically moves a centre by 0.1 eV, or by 0.3 for an early metal's d and 0.7 for a metal's p."}, "notes": ["Our DFT code projects the states on free atoms' orbitals, made orthogonal by Löwdin's method, and our own script averages over energy, so counts and shares are approximate.", "A shell's centre is the mean energy of the middle 80% of its filled states, over all its element's atoms, and its marks are the means around their 10% and 90% points. Its count includes its share of the bonds, so a formally empty shell has one too.", "What a shell has below the lowest energy that is counted, as in the 2s bands of N, O and F, is left out, so its count can be short.", "Energies are from the valence-band top, and states are counted down to −12 eV, or −17 for K 3p. A shell may have gaps between its marks, so its centre is a mean and needn't be a level. Weight in a distant band can pull a mark far out, and the centre too.", "The shares of the highest filled and the lowest empty state are means over any states that are degenerate with them. Those within 0.3 eV can differ, since a flatter band nearby can outweigh that state.", "The rest of the states lies in shells that aren't named, such as most elements' outer s, or in no orbital, as between the atoms. Most metals' empty p shells aren't projected on, so their neighbours' counts and shares take in part of that weight.", "The remaining notes are on the crystal's structure and ground state.", "The gap in r²SCAN is typically 20 to 30% too narrow, by our tests."], "values": {"filled_shells": {"K 3p": {"electrons_per_atom": 6.0, "centre_eV": -11.35, "lower_mark_eV": -11.4, "upper_mark_eV": -11.3}, "Pd 4d": {"electrons_per_atom": 8.8, "centre_eV": -1.95, "lower_mark_eV": -6.0, "upper_mark_eV": -0.3}, "C 2p": {"electrons_per_atom": 2.5, "centre_eV": -2.86, "lower_mark_eV": -6.0, "upper_mark_eV": -1.4}, "N 2p": {"electrons_per_atom": 3.7, "centre_eV": -2.33, "lower_mark_eV": -4.0, "upper_mark_eV": -1.0}}, "shares_within_0.3_eV_of_the_valence_band_top_percent": {"Pd 4d": 73, "C 2p": 6, "N 2p": 3, "the rest": 17}, "shares_within_0.3_eV_of_the_conduction_band_bottom_percent": {"C 2p": 40, "N 2p": 38, "the rest": 22}, "shares_of_the_highest_filled_state_percent": {"Pd 4d": 73, "C 2p": 6, "N 2p": 3, "the rest": 18}, "shares_of_the_lowest_empty_state_percent": {"N 2p": 40, "C 2p": 38, "the rest": 22}}, "structure": {"cell": {"a": 4.304, "b": 7.831, "c": 13.279, "beta": 93.23}, "sites": [["K", "4e", 0.2791, 0.0468, 0.6551], ["Pd", "2a", 0, 0, 0], ["C", "4e", 0.157, 0.221, 0.9504], ["C", "4e", 0.1601, 0.6228, 0.3832], ["N", "4e", 0.2452, 0.1464, 0.425], ["N", "4e", 0.2472, 0.7004, 0.3155]], "relaxed_in": "r²SCAN", "starting_structure": "a calculated one from the Materials Project"}, "ground_state": {"method": "r²SCAN", "program": "our DFT code", "energy_above_hull_meV_per_atom": 94, "magnetic_order": "none"}, "notes_on_the_results": {"notes": ["The highest energy at which K 3p holds most of the states is −11.25 eV, and the next band begins 4.10 eV above that."]}, "run_times": {"this_property": ["Our DFT code, r²SCAN single point with density of states (22 atoms, 72 k-points, 455-point k-mesh for the density of states): 36 s on 16 vCPUs (AMD EPYC)."]}}